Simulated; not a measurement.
{"formula": "C16H20CoO10", "space_group": "P-1", "property": "dielectric response", "method": {"name": "r²SCAN+rVV10 finite displacements for the vibrations and the Born charges, by forces and Berry phases, and HSE06 perturbation theory for the electronic permittivity, at 0 K, in its magnetic order", "program": "dft", "known_error": "In our tests of this method on magnetic insulators in which HSE06 gave a value, most of them with a U, the electronic permittivity was typically 5% from the measured one (12 crystals, whose mean errors reached 10%), and the static one typically 7% (15, many measured at room temperature, whose mean errors reached 21%), but no tested crystal was molecular or hydrogen-bonded or was made of layers or chains."}, "notes": ["Perturbation theory here doesn't take r²SCAN with spin, so the electronic permittivity is HSE06's, on the same structure.", "Harmonic stretches of bonds to H lie several per cent above the real ones.", "Any group that turns in the real crystal, and would add to the static permittivity, is held here in one orientation.", "The indices and the reflectance, at normal incidence, hold well below the gap and above the vibrations, and the polarisability is by Clausius and Mossotti's relation. A single permittivity is a mean over directions, and the single index and the reflectance follow from the mean electronic permittivity. The principal indices are listed lowest first, and the birefringence is their spread.", "Tensors have x along a and y in the plane of a and b, and a Born tensor is that of the atom at its site's listed position, with a row for each direction of the field. An element's sites are numbered in the structure's order.", "The listed frequencies are harmonic, at Γ and transverse, with each degenerate set given once. Stability away from Γ wasn't calculated.", "The remaining notes are on the crystal's structure and ground state.", "Without a U, the gap in r²SCAN+rVV10 of a compound with moments on an open d shell can be several times too narrow.", "r²SCAN+rVV10 can choose the wrong magnetic order, or give one to a crystal that really has none."], "caution": "The crystal's structure or ground state is in some doubt; see the notes after the results.", "structure": {"cell": {"a": 4.84, "b": 5.475, "c": 15.139, "alpha": 86.7, "beta": 82.87, "gamma": 85.51}, "sites": [["Co", "1a", 0, 0, 0], ["H", "2i", 0.0603, 0.6721, 0.4033], ["H", "2i", 0.0851, 0.3072, 0.3026], ["H", "2i", 0.2561, 0.6297, 0.9418], ["H", "2i", 0.2272, 0.2783, 0.7182], ["H", "2i", 0.2418, 0.292, 0.8742], ["H", "2i", 0.2833, 0.6296, 0.5026], ["H", "2i", 0.3471, 0.4584, 0.2311], ["H", "2i", 0.442, 0.7095, 1.0144], ["H", "2i", 0.4682, 0.064, 0.8813], ["H", "2i", 0.4342, 0.4199, 0.3764], ["C", "2i", 0.0766, 0.1626, 0.6009], ["C", "2i", 0.0858, 0.9844, 0.5373], ["C", "2i", 0.0789, 0.2635, 0.1636], ["C", "2i", 0.2395, 0.1369, 0.6702], ["C", "2i", 0.2356, 0.29, 0.2428], ["C", "2i", 0.2672, 0.7761, 0.5484], ["C", "2i", 0.4208, 0.9282, 0.6788], ["C", "2i", 0.4322, 0.7465, 0.6176], ["O", "2i", 0.1375, 0.5972, 0.8412], ["O", "2i", 0.1791, 0.1054, 0.1084], ["O", "2i", 0.2536, 0.6776, 0.0039], ["O", "2i", 0.316, 0.1632, 0.9141], ["O", "2i", 0.4258, 0.0822, 0.2517]], "relaxed_in": "r²SCAN+rVV10", "starting_structure": "a measured one from the Crystallography Open Database"}, "values": {"static_permittivity": 4.43, "electronic_permittivity": 2.83, "ionic_permittivity": 1.6, "refractive_index": 1.68, "principal_refractive_indices": [1.482, 1.69, 1.858], "birefringence": 0.376, "reflectance_below_the_gap": 0.065, "electronic_polarisability_Å3_per_formula_unit": 35.9, "static_permittivity_tensor": [[4.76, -0.79, 1.25], [-0.79, 4.21, 0.05], [1.25, 0.05, 4.32]], "electronic_permittivity_tensor": [[2.87, -0.31, 0.52], [-0.31, 2.7, 0.11], [0.52, 0.11, 2.93]], "born_charges_e": [{"site": "Co", "mean": 2.21, "tensor": [[1.88, 0.06, 0.34], [0.14, 1.99, 0.21], [0.09, 0.28, 2.77]]}, {"site": "H1", "mean": 0.06, "tensor": [[0.08, 0.14, -0.05], [0.16, -0.02, 0.02], [-0.01, 0.03, 0.11]]}, {"site": "H2", "mean": 0.01, "tensor": [[0, 0.13, 0.01], [0.09, 0.05, -0.1], [-0.09, 0.09, -0.02]]}, {"site": "H3", "mean": 0.72, "tensor": [[0.54, 0.12, 0.66], [0.03, 0.42, 0.04], [0.4, 0.15, 1.19]]}, {"site": "H4", "mean": 0.13, "tensor": [[0.13, -0.02, -0.06], [0.01, 0.14, -0.07], [-0.06, -0.05, 0.11]]}, {"site": "H5", "mean": 0.66, "tensor": [[0.44, -0.32, 0.2], [-0.23, 1.05, -0.23], [0.14, -0.2, 0.48]]}, {"site": "H6", "mean": 0.08, "tensor": [[0.16, 0, -0.06], [-0.01, 0.05, -0.14], [-0.03, -0.09, 0.02]]}, {"site": "H7", "mean": 0.01, "tensor": [[0.02, 0.09, -0.01], [-0.11, -0.08, 0.05], [-0.05, 0.15, 0.08]]}, {"site": "H8", "mean": 0.61, "tensor": [[0.82, 0.13, 0.32], [0.05, 0.46, 0.07], [0.29, 0.08, 0.54]]}, {"site": "H9", "mean": 0.66, "tensor": [[0.83, -0.28, 0.04], [-0.34, 0.56, 0.17], [-0.11, 0.27, 0.58]]}, {"site": "H10", "mean": 0.09, "tensor": [[0.1, 0.15, -0.07], [0.14, 0.03, 0.02], [-0.04, 0.03, 0.13]]}, {"site": "C1", "mean": 0.01, "tensor": [[-0.06, -0.15, 0.07], [-0.07, 0.09, 0.13], [0.11, 0.03, 0]]}, {"site": "C2", "mean": 0.0, "tensor": [[0.06, 0.07, 0.21], [0.04, -0.22, -0.1], [0.17, -0.12, 0.17]]}, {"site": "C3", "mean": 1.78, "tensor": [[1.72, -0.8, 0.45], [-1.13, 1.65, 0.68], [0.12, 1.02, 1.97]]}, {"site": "C4", "mean": -0.27, "tensor": [[-0.43, 0.23, -0.03], [-0.04, -0.13, 0.08], [-0.24, 0.39, -0.24]]}, {"site": "C5", "mean": 0.51, "tensor": [[0.75, -0.79, -0.12], [-0.28, 0.7, -0.18], [0.18, -0.74, 0.1]]}, {"site": "C6", "mean": -0.01, "tensor": [[-0.03, -0.11, 0.14], [-0.17, 0.05, 0.04], [0.08, 0.12, -0.04]]}, {"site": "C7", "mean": 0.93, "tensor": [[1.21, 0.05, 1.26], [-0.21, 0.13, -0.26], [1.08, -0.03, 1.46]]}, {"site": "C8", "mean": -0.28, "tensor": [[-0.32, -0.36, -0.26], [-0.02, -0.04, 0.11], [-0.1, -0.26, -0.5]]}, {"site": "O1", "mean": -1.56, "tensor": [[-1.71, 0.73, -0.61], [0.89, -1.54, 0.1], [-0.24, -0.16, -1.42]]}, {"site": "O2", "mean": -1.51, "tensor": [[-1.14, 0.28, -0.21], [0.34, -1.41, -0.87], [-0.15, -0.97, -1.96]]}, {"site": "O3", "mean": -1.17, "tensor": [[-1.11, 0.09, -0.6], [0.18, -1.1, -0.02], [-0.35, -0.15, -1.29]]}, {"site": "O4", "mean": -1.18, "tensor": [[-1.26, 0.11, -0.15], [0.12, -1.18, 0.09], [0.04, -0.01, -1.1]]}, {"site": "O5", "mean": -1.39, "tensor": [[-1.74, 0.47, -1.29], [0.5, -0.67, 0.27], [-1.19, 0.29, -1.76]]}], "infrared_active_frequencies_cm-1": [44, 68, 110, 114, 131, 140, 171, 186, 194, 212, 216, 237, 245, 278, 302, 345, 354, 380, 403, 417, 503, 507, 545, 557, 587, 619, 661, 689, 698, 724, 732, 802, 823, 850, 859, 932, 955, 967, 1003, 1014, 1030, 1039, 1076, 1160, 1188, 1243, 1265, 1311, 1344, 1360, 1432, 1445, 1461, 1524, 1544, 1590, 1596, 1615, 1644, 2983, 3061, 3152, 3177, 3190, 3203, 3286, 3445, 3504, 3568], "permittivity_that_each_adds": [0.0, 0.02, 0.01, 0.0, 0.1, 0.04, 0.03, 0.1, 0.04, 0.01, 0.03, 0.11, 0.14, 0.04, 0.0, 0.07, 0.09, 0.07, 0.02, 0.0, 0.03, 0.15, 0.0, 0.1, 0.0, 0.01, 0.0, 0.1, 0.0, 0.0, 0.02, 0.01, 0.01, 0.01, 0.0, 0.0, 0.0, 0.0, 0.01, 0.0, 0.0, 0.0, 0.01, 0.0, 0.0, 0.0, 0.04, 0.0, 0.0, 0.0, 0.01, 0.0, 0.0, 0.01, 0.02, 0.01, 0.0, 0.02, 0.0, 0.0, 0.0, 0.0, 0.0, 0.0, 0.0, 0.01, 0.01, 0.01, 0.01], "other_optical_frequencies_cm-1": [60, 86, 106, 131, 135, 147, 172, 190, 197, 218, 233, 240, 274, 290, 329, 382, 401, 421, 439, 463, 487, 533, 544, 591, 616, 645, 677, 689, 737, 753, 812, 816, 848, 877, 905, 925, 932, 975, 979, 1027, 1030, 1074, 1138, 1217, 1244, 1294, 1299, 1327, 1348, 1365, 1445, 1453, 1469, 1548, 1561, 1593, 1610, 1616, 1636, 2983, 3061, 3152, 3174, 3191, 3204, 3279, 3447, 3503, 3555], "highest_polar_longitudinal_frequency_cm-1": 3581}, "ground_state": {"method": "r²SCAN+rVV10", "program": "dft", "energy_above_hull_meV_per_atom": 157, "magnetic_order": "ferromagnetic", "kind_of_order_is_decided_in_this_method": false}, "notes_on_the_results": {"notes": ["Of the 1.60 that the ions add to the mean permittivity, 0.15 comes from the vibration at 507 cm⁻¹ (kinetic energy 65% H, 19% C and 15% O) and 0.14 from that at 245 cm⁻¹ (68% O, 18% H and 14% C). The lowest vibration that adds 0.1 or more is at 131 cm⁻¹ (44% O, 28% C and 23% Co), and adds 0.10. The polar vibrations' mean frequency, weighted by what each adds and taken over inverse squares, is 266 cm⁻¹. That leaves out those under 131 cm⁻¹, which together add only 0.03.", "The lowest optical vibration's kinetic energy is 47% C, 29% O and 19% Co, and the highest one's 94% H.", "The structure's symmetry forbids piezoelectricity.", "For comparison, the crystal was relaxed again and calculated wholly in PBEsol, with a U of 3.32 eV on Co, without dispersion forces. Its volume there is 10.9% larger. Its gap on the k-mesh is then 2.50 eV. That gives a mean electronic permittivity of 2.81 and no firm static one, with the lowest vibration at 12 cm⁻¹. That relaxation, and any run in PBEsol with phonons or Berry phases, count in this record's times, but not in its values.", "The remaining notes are on the crystal's structure and ground state.", "Its volume ends 6% smaller than in the measured structure from which it began. The calculation leaves out thermal and zero-point expansion.", "The magnetic order is undecided, since the lowest states are too close to rank with confidence.", "The gap depends on the order: in r²SCAN+rVV10 and on the same k-points, another state, with opposed spins and no net moment, has a gap that is 0.06 eV wider."]}, "run_times": {"this_property": ["r²SCAN+rVV10 finite-difference Γ-point phonons with their ground state (47 atoms, 40 k-points, spin-polarised): 35 min on 16 vCPUs (AMD EPYC).", "r²SCAN+rVV10 single point with Berry-phase polarisation, 142 runs (47 atoms, 72 k-points, spin-polarised): 51 s to 4.0 min each on 16 vCPUs, summing to 4.0 h.", "HSE06 single point (47 atoms, 12 k-points, spin-polarised): 85 s on 16 vCPUs (Intel Xeon).", "HSE06 DFPT permittivity and Born charges with their ground state (47 atoms, 12 k-points, further k-points of its own for the field's response, spin-polarised): 8.9 min on 32 vCPUs (Intel Xeon).", "PBEsol+U single point, 2 runs (47 atoms, 24 k-points, spin-polarised): 18 to 20 s each on 16 vCPUs (Intel Xeon).", "PBEsol+U search for the lowest filling of the orbitals (47 atoms, 9 k-points, spin-polarised, light settings): 5.7 min on 4 vCPUs (Intel Xeon).", "PBEsol+U relaxation, 3 runs (47 atoms, spin-polarised): from 35 s (24 k-points, 2 steps) to 1.9 min (24 k-points, 19 steps) on 16 vCPUs (Intel Xeon), summing to 3.8 min.", "PBEsol+U single point with band energies, 2 runs (47 atoms, 96 k-points, spin-polarised): 47 s (bands at 45 k-points) and 70 s (bands at 101 k-points) on 16 vCPUs (Intel Xeon).", "PBEsol+U DFPT Γ-point phonons, permittivity and Born charges with their ground state (47 atoms, 40 k-points, further k-points of its own for the field's response, spin-polarised): 18 min on 16 vCPUs (Intel Xeon).", "Together these used 85 vCPU-hours."]}}